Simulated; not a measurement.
{"what": "The least recoil energy that knocks TiO off a surface, as in sputtering and in the ion step of plasma atomic layer etching", "surface": "TiN(111), with a full layer of O in the places of the next N, and H on one O in three", "kick": "It's given to the group TiO, led by its Ti, with ligands that it shared with its neighbours, along the outward normal. All its atoms get the same velocity, whereas a real collision usually hits one. Of a recoil of the Ti alone, only 75% would be the motion of the group as a whole, so its threshold could be quite different.", "series": "Other records change the material, its ending, the modifier, its coverage, the kicked atoms or the angle.", "method": "Born–Oppenheimer molecular dynamics in plane-wave PAW DFT, with r²SCAN in VASP, a cutoff of 400 eV and no dipole correction. It has a shifted 2×2 mesh, Gaussian smearing of 0.2 eV, whose free energy it follows, and the PAW files H, N, O and Ti_pv.", "search": "The kicked atoms are given one common velocity, and the rest start still, at 0 K. Velocity Verlet moves them on VASP's forces, with no thermostat and a time step that keeps each move under about 0.1 Å. As bonds stretch, the electrons are solved again from spin-polarised starts, and a lower state is taken. A trial near the threshold then goes back to about where that state became the lower. The energy that it still gains is added to the outward motion of the kicked atoms and their ligands. A trial ends once the leading atom has turned back, or has come clear, with whatever it carries, by 2.5 Å more than the covalent radii's sum and at least 4 Å, or by 0.8 Å less once it's over the whole slab and pulled by under 0.2 eV/Å. One that does neither in 1.6 ps or 700 steps, or that nears the slab's next image, counts as not leaving. One that is clear counts as leaving if it has energy to spare. That is its kinetic energy along the normal, less the binding that remains and the numerical drift of the total energy, of which a hot molecule, or one with atoms that weren't kicked, is charged only its rise's share. The binding comes from the slab and the fragment calculated apart, each neutral and as it stands. Kicks are tried until one that takes it off and one that doesn't lie within 6%. That assumes that a stronger kick never does less, which can fail where the atom runs into others or can take them with it.", "limits": "This is one site and one direction, and counts only the first flight. What leaves is taken to be neutral, and the electrons stay in their lowest state that was found. Their total spin is free to change, which a real flight may be too quick for, and would then cost more. There are no vibrations, which would spread the threshold, and no spin–orbit coupling, which would lower it for a heavy open-shell atom. It isn't the ion energy at which sputtering begins, since an ion passes on only part of its energy, and that has to be turned outwards.", "check_against_measurements": "Three thresholds in r²SCAN were checked against electron-beam damage. A threshold's largest part is the energy to free an atom, which was checked by 24 elements' cohesive energies, without zero-point or spin–orbit terms. In r²SCAN those are a mean of 0.36 eV (6%) off, and the differences between elements 0.51 eV (25%), of which 94% have the right sign. The three thresholds meet the marks that were set beforehand, and those differences miss theirs, of 20%. Neither check has a surface of this sort, so it's unchecked.", "slab": "Ti₄₈H₄N₃₆O₂₄, over 93 Å². The slab was cut from the bulk crystal, with 7 atomic layers, of which 4 are Ti. The lowest 3 are held at the bulk's places. A held layer of O covers its back. The full, ordered layer is an idealised ending. Its lattice is r²SCAN+rVV10's, from our DFT code. Its free atoms were relaxed in r²SCAN in VASP, to a largest force of 0.04 eV/Å.", "threshold_in_r²SCAN": {"no_threshold": "The search was stopped unfinished, for want of computing time. A kick of 16.02 eV took the Ti off, as TiO. One of 12.13 eV didn't."}, "the_kicked_atoms": {"about": "In r²SCAN, before the kick. Bonds are judged by distance, up to 1.25 times the covalent radii's sum, but none is counted between a compound's cations, and only one for an H on a non-metal. Bader's charges scatter by about 0.1 e between like atoms.", "kicked_mass_Da": 63.9, "depth_of_the_Ti_under_the_highest_atom_Å": 2.11, "bonds_to_the_rest_Å": {"Ti–N": [2.04, 2.12, 2.12], "Ti–O": [1.98, 2.13], "O–Ti": [1.97, 1.98]}, "bonds_within_the_group_Å": {"Ti–O": [1.97]}, "in_the_way": "Going straight, a kicked Ti would pass 1.80 Å from O 84. They're 2.13 Å apart at rest, and their covalent radii sum to 2.26. So it probably has to squeeze past, and the threshold may not be a measure of its bonds alone.", "Bader_charges_e": {"the_kicked_Ti": 1.93, "the_whole_group": 0.75, "mean_of_the_atoms_that_hold_it": {"N": -1.78, "O": -1.27, "Ti": 1.93}}}, "frozen_removal_energy": {"about": "The energy to take the kicked atoms far away with every atom frozen, theirs and the slab's, as single points on the r²SCAN structure. The slab and the free atoms are each neutral, and each the lowest that a few starting spins led to. The other methods start from r²SCAN's electronic states, and only rVV10 has long-range dispersion. Nothing relaxes, so it's more than a desorption energy.", "eV": {"r²SCAN": 11.23, "r²SCAN+rVV10": 11.66, "PBEsol": 11.93, "RPBE": 9.46}, "the_methods": "agree that it costs energy", "spread_eV": 2.47, "spread_%_of_r²SCAN's": 22.0, "moments_in_r²SCAN_μB": {"free TiO": 2, "the slab that is left": 0.0}}, "trials_in_r²SCAN": [{"kick_eV": 12.13, "outcome": "the Ti turned back", "after_fs": 271, "steps_calculated": 188, "highest_rise_of_the_group's_centre_Å": 4.41, "drift_of_the_total_energy_%_of_the_kick": 0.2}, {"kick_eV": 16.02, "outcome": "TiO leaves", "after_fs": 112, "steps_calculated": 77, "highest_rise_of_the_group's_centre_Å": 5.26, "drift_of_the_total_energy_%_of_the_kick": 0.0}], "tests_of_the_method": {"The frozen removal energy in r²SCAN on a shifted 3×3 mesh": {"eV": 11.27, "difference_eV": 0.04, "difference_%": 0.3}}, "structure": {"about": "In Å, with atoms counted from 0.", "cell": [[10.347, 0.0, 0.0], [-5.174, 8.961, 0.0], [0.0, 0.0, 24.3]], "symbols": ["Ti", "Ti", "Ti", "Ti", "Ti", "Ti", "Ti", "Ti", "Ti", "Ti", "Ti", "Ti", "N", "N", "N", "N", "N", "N", "N", "N", "N", "N", "N", "N", "Ti", "Ti", "Ti", "Ti", "Ti", "Ti", "Ti", "Ti", "Ti", "Ti", "Ti", "Ti", "N", "N", "N", "N", "N", "N", "N", "N", "N", "N", "N", "N", "Ti", "Ti", "Ti", "Ti", "Ti", "Ti", "Ti", "Ti", "Ti", "Ti", "Ti", "Ti", "N", "N", "N", "N", "N", "N", "N", "N", "N", "N", "N", "N", "Ti", "Ti", "Ti", "Ti", "Ti", "Ti", "Ti", "Ti", "Ti", "Ti", "Ti", "Ti", "O", "H", "O", "O", "H", "O", "O", "O", "O", "H", "O", "O", "H", "O", "O", "O", "O", "O", "O", "O", "O", "O", "O", "O", "O", "O", "O", "O"], "positions": [[-1.725, 2.987, 2.95], [-1.725, 5.974, 2.95], [-4.312, 7.468, 2.95], [0.862, 1.494, 2.95], [0.862, 4.481, 2.95], [3.449, 0.0, 2.95], [3.449, 2.987, 2.95], [3.449, 5.974, 2.95], [0.862, 7.468, 2.95], [6.036, 1.494, 2.95], [6.036, 4.481, 2.95], [8.623, 0.0, 2.95], [0.0, 2.987, 4.17], [0.0, 5.974, 4.17], [-2.587, 7.468, 4.17], [2.587, 1.494, 4.17], [2.587, 4.481, 4.17], [5.174, 0.0, 4.17], [5.174, 2.987, 4.17], [5.174, 5.974, 4.17], [2.587, 7.468, 4.17], [7.761, 1.494, 4.17], [-2.587, 4.481, 4.17], [0.0, 0.0, 4.17], [-0.862, 1.494, 5.389], [-0.862, 4.481, 5.389], [-3.449, 5.974, 5.389], [1.725, 0.0, 5.389], [1.725, 2.987, 5.389], [-0.862, 7.468, 5.389], [4.312, 1.494, 5.389], [4.312, 4.481, 5.389], [1.725, 5.974, 5.389], [6.898, 0.0, 5.389], [6.898, 2.987, 5.389], [4.312, 7.468, 5.389], [0.86, 1.497, 6.624], [0.86, 4.478, 6.621], [-1.727, 5.978, 6.624], [-1.727, 8.958, 6.621], [3.453, 2.988, 6.624], [0.866, 7.468, 6.624], [6.034, 1.497, 6.624], [6.034, 4.478, 6.621], [3.447, 5.978, 6.624], [3.447, 8.958, 6.621], [-1.721, 2.988, 6.624], [-4.308, 7.468, 6.624], [5.172, 8.961, 7.854], [0.0, 2.989, 7.864], [7.759, 4.48, 7.854], [-2.586, 7.47, 7.864], [2.586, 1.492, 7.854], [-0.001, 5.973, 7.854], [-0.002, 8.961, 7.854], [5.174, 2.99, 7.864], [2.585, 4.48, 7.854], [2.587, 7.47, 7.864], [7.76, 1.492, 7.854], [5.173, 5.973, 7.854], [-3.443, 8.949, 9.09], [1.71, 2.987, 9.091], [-0.856, 4.469, 9.091], [-0.877, 7.468, 9.09], [4.316, 1.502, 9.089], [1.729, 5.983, 9.09], [1.731, 8.949, 9.091], [6.883, 2.987, 9.091], [4.318, 4.469, 9.091], [4.296, 7.468, 9.091], [-0.858, 1.502, 9.09], [-3.445, 5.983, 9.089], [5.96, 7.467, 10.278], [0.899, 1.429, 10.278], [8.547, 2.987, 10.278], [-1.688, 5.909, 10.278], [3.486, 0.066, 10.288], [0.9, 4.547, 10.288], [0.786, 7.467, 10.278], [6.072, 1.428, 10.278], [3.373, 2.986, 10.278], [3.486, 5.909, 10.278], [8.661, 0.066, 10.288], [6.074, 4.547, 10.288], [-2.59, 7.464, 11.419], [-2.592, 7.462, 12.385], [2.584, 1.489, 11.303], [-0.003, 2.984, 11.419], [-0.005, 2.981, 12.385], [-0.003, 5.97, 11.302], [-0.003, 8.957, 11.302], [2.583, 4.476, 11.302], [2.584, 7.464, 11.418], [2.581, 7.462, 12.385], [7.757, 1.489, 11.302], [5.171, 2.984, 11.418], [5.169, 2.98, 12.385], [5.171, 5.97, 11.303], [5.17, 8.957, 11.302], [7.757, 4.477, 11.302], [6.898, 2.987, 2.0], [6.898, 0.0, 2.0], [4.312, 7.468, 2.0], [4.312, 4.481, 2.0], [4.312, 1.494, 2.0], [1.725, 5.974, 2.0], [1.725, 2.987, 2.0], [1.725, 0.0, 2.0], [-0.862, 7.468, 2.0], [-0.862, 4.481, 2.0], [-0.862, 1.494, 2.0], [-3.449, 5.974, 2.0]], "held_atoms": [0, 1, 2, 3, 4, 5, 6, 7, 8, 9, 10, 11, 12, 13, 14, 15, 16, 17, 18, 19, 20, 21, 22, 23, 24, 25, 26, 27, 28, 29, 30, 31, 32, 33, 34, 35, 100, 101, 102, 103, 104, 105, 106, 107, 108, 109, 110, 111], "kicked_atoms": [72, 98], "direction_of_the_kick": [0, 0, 1], "moves_of_over_0.2_Å_by_the_end_of_the_trial_at_16.02_eV": {"Ti 72": [0.05, -0.14, 5.38], "Ti 73": [0.11, 0.12, -0.14], "Ti 75": [-0.1, 0.13, 0.17], "Ti 76": [-0.09, -0.1, 0.2], "Ti 81": [0.14, 0.15, 0.28], "Ti 82": [-0.16, -0.07, -0.18], "Ti 83": [0.06, 0.19, 0.22], "H 85": [-0.59, -0.07, -0.2], "H 93": [-0.19, 0.28, 0.07], "O 97": [0.15, 0.11, 0.23], "O 98": [-0.35, -0.38, 4.87]}}, "run_times": ["r²SCAN relaxation in VASP (112 atoms): 3,045 s on 32 vCPUs (AMD EPYC).", "single point in VASP (r²SCAN), 5 runs (110 to 112 atoms): 672 to 2,547 s each on 32 vCPUs (AMD EPYC, Intel Xeon).", "single points of a free atom or molecule in VASP, in several spin states (r²SCAN), 2 runs (2 atoms): 166 to 235 s each on 16 vCPUs (AMD EPYC, Intel Xeon).", "a leg of a r²SCAN trajectory in VASP, 20 runs (112 atoms): 4,669 to 21,367 s each on 32 vCPUs (AMD EPYC, Intel Xeon).", "single points in VASP (r²SCAN, r²SCAN+rVV10, PBEsol, RPBE), 2 runs (110 to 112 atoms): 795 to 1,308 s each on 32 vCPUs (Intel Xeon).", "single points of a free atom or molecule in VASP, in several spin states (r²SCAN, r²SCAN+rVV10, PBEsol, RPBE) (2 atoms): 319 s on 16 vCPUs (AMD EPYC).", "r²SCAN single point in VASP, with Bader's charges by critic2 (112 atoms): 766 s on 32 vCPUs (AMD EPYC)."]}